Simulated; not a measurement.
{"formula": "C16H20MnN2O18", "space_group": "P-1", "property": "orbital make-up of the electronic states", "method": {"name": "r²SCAN+U+rVV10 (U = 1.7 eV on Mn), with Löwdin's projections of the states", "program": "our DFT code", "known_error": "In our tests on eleven compounds of Cr to Ni, VASP's U, which acts on other orbitals than our DFT code's, gave the d states 1 to 9 points more of the valence edge, in one made the lowest empty state another band's, and moved the d states' centre up by up to 0.4 eV and the anion's p down by up to 0.6 in the five where those were compared, while another choice of orbitals often changes a share by 10 to 60% of itself."}, "notes": ["Our DFT code projects the states on free atoms' orbitals, made orthogonal by Löwdin's method, and our own script averages over energy, so counts and shares are approximate.", "A shell's centre is the mean energy of the middle 80% of its filled states, over all its element's atoms, and its marks are the means around their 10% and 90% points. Its count includes its share of the bonds, so a formally empty shell has one too.", "Energies are from the valence-band top, and states are counted down to −12 eV. A shell may have gaps between its marks, so its centre is a mean and needn't be a level. Weight in a distant band can pull a mark far out, and the centre too.", "The U lowers the filled states of the shell that it acts on and raises the empty ones, so these figures depend on its size.", "The shares of the highest filled and the lowest empty state are means over any states that are degenerate with them. Those within 0.3 eV can differ, since a flatter band nearby can outweigh that state.", "The rest of the states lies in shells that aren't named, such as most elements' outer s, or in no orbital, as between the atoms. Most metals' empty p shells aren't projected on, so their neighbours' counts and shares take in part of that weight.", "The remaining notes are on the crystal's structure and ground state.", "In our tests on oxides of divalent Mn or Ni, the gap in r²SCAN with a U was mostly too narrow, by up to 1.8 eV.", "r²SCAN+U+rVV10 can choose the wrong magnetic order, or give one to a crystal that really has none."], "caution": "Some of these results are doubtful; see the notes after them.", "values": {"filled_shells": {"N 2p": {"electrons_per_atom": 1.8, "centre_eV": -9.19, "lower_mark_eV": -9.9, "upper_mark_eV": -7.6}, "H 1s": {"electrons_per_atom": 0.4, "centre_eV": -7.76, "lower_mark_eV": -10.1, "upper_mark_eV": -4.8}, "Mn 3d": {"electrons_per_atom": 5.2, "centre_eV": -2.14, "lower_mark_eV": -5.0, "upper_mark_eV": -0.2}, "C 2p": {"electrons_per_atom": 2.4, "centre_eV": -5.97, "lower_mark_eV": -10.0, "upper_mark_eV": -2.3}, "O 2p": {"electrons_per_atom": 4.7, "centre_eV": -5.06, "lower_mark_eV": -9.2, "upper_mark_eV": -2.3}}, "shares_within_0.3_eV_of_the_valence_band_top_percent": {"Mn 3d": 53, "O 2p": 37, "C 2p": 5, "the rest": 4}, "shares_within_0.3_eV_of_the_conduction_band_bottom_percent": {"O 2p": 43, "C 2p": 30, "N 2p": 24, "the rest": 3}, "shares_of_the_highest_filled_state_percent": {"Mn 3d": 51, "O 2p": 38, "C 2p": 6, "the rest": 4}, "shares_of_the_lowest_empty_state_percent": {"O 2p": 43, "C 2p": 30, "N 2p": 24, "the rest": 2}, "other_spins_edge_below_the_valence_band_top_eV": 1.61, "other_spins_edge_above_the_conduction_band_bottom_eV": 0.01, "top_and_bottom_have_opposite_spins": true}, "structure": {"cell": {"a": 7.39, "b": 7.689, "c": 10.841, "alpha": 70.93, "beta": 82.58, "gamma": 63.71}, "sites": [["N", "2i", 0.3299, 0.199, 0.2581], ["H", "2i", 0.105, 0.6192, 0.0456], ["H", "2i", 0.0865, 0.263, 0.6584], ["H", "2i", 0.1337, 0.6379, 0.181], ["H", "2i", 0.3123, 0.7147, 0.608], ["H", "2i", 0.3192, 0.1719, 0.8786], ["H", "2i", 0.299, 0.3955, 0.8533], ["H", "2i", 0.3605, 0.2029, 0.4959], ["H", "2i", 0.3855, 0.84, 0.905], ["H", "2i", 0.4242, 0.8426, 0.0427], ["H", "2i", 0.5174, 0.7309, 0.2938], ["Mn", "1a", 0, 0, 0], ["C", "2i", 0.015, 0.7603, 0.678], ["C", "2i", 0.0599, 0.2549, 0.5649], ["C", "2i", 0.0608, 0.7734, 0.8051], ["C", "2i", 0.1295, 0.7211, 0.4654], ["C", "2i", 0.1657, 0.7313, 0.5853], ["C", "2i", 0.1725, 0.2165, 0.3551], ["C", "2i", 0.213, 0.2205, 0.4755], ["C", "2i", 0.2937, 0.6782, 0.3694], ["O", "2i", 0.0228, 0.0533, 0.1786], ["O", "2i", 0.0361, 0.6915, 0.1098], ["O", "2i", 0.1853, 0.6142, 0.882], ["O", "2i", 0.2798, 0.2531, 0.1431], ["O", "2i", 0.3041, 0.5861, 0.2935], ["O", "2i", 0.3232, 0.9085, 0.9705], ["O", "2i", 0.389, 0.259, 0.8424], ["O", "2i", 0.4297, 0.7426, 0.3747], ["O", "2i", 0.4947, 0.8651, 0.706]], "relaxed_in": "r²SCAN+U+rVV10 (U = 1.7 eV on Mn)", "starting_structure": "a measured one from the Crystallography Open Database"}, "ground_state": {"method": "r²SCAN+U+rVV10", "program": "our DFT code", "energy_above_hull_meV_per_atom": 239, "magnetic_order": "ferromagnetic", "kind_of_order_is_decided_in_this_method": false}, "notes_on_the_results": {"notes": ["What a shell has below the lowest energy that is counted, as in the 2s bands of N, O and F, is left out, so its count can be short. That limit may run through a band here, so the marks and centres of H 1s may depend on it.", "The remaining notes are on the crystal's structure and ground state.", "Its volume ends 6% smaller than in the measured structure from which it began. The calculation leaves out thermal and zero-point expansion.", "The magnetic order is undecided, since the lowest states are too close to rank with confidence. The spins lie 7.4 Å or more apart and hardly couple, so they would be paramagnetic at all but the lowest temperatures."]}, "run_times": {"this_property": ["Our DFT code, r²SCAN+U+rVV10 single point with density of states (57 atoms, 75 k-points, 486-point k-mesh for the density of states, spin-polarised): 5.4 min on 16 vCPUs (AMD EPYC)."]}}